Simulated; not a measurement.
{"formula": "SrMg3SiN4", "space_group": "I4_1/a", "property": "point defect", "of": {"defect": "N vacancy", "site": ["N", "16f", 0.0531, 0.0767, 0.2001]}, "method": {"name": "DD-RSH-CAM supercell at one k-point, with the atoms held where r²SCAN left them after a search in PBEsol, and corrected for its size", "program": "VASP 6.6.1, with our DFT code for the band gap and the permittivities, and pydefect 0.10.1 for the correction", "known_error": "Seven anion vacancies' levels were 0.2 eV from measured ones on average."}, "notes": ["The remaining notes are on the crystal's structure and ground state.", "The gap in r²SCAN is typically 20 to 30% too narrow, by our tests."], "caution": "Some of these results are doubtful; see the notes after them.", "values": {"host_band_gap_eV": 4.41, "stable_charges": [3, 2, 1, 0, -1], "further_charges_may_be_stable": true, "transition_levels": [{"charges": "+3/+2", "above_valence_band_eV": 0.96, "below_conduction_band_eV": 3.45}, {"charges": "+2/+1", "above_valence_band_eV": 1.51, "below_conduction_band_eV": 2.9}, {"charges": "+1/0", "above_valence_band_eV": 3.94, "below_conduction_band_eV": 0.47}, {"charges": "0/-1", "above_valence_band_eV": 4.39, "below_conduction_band_eV": 0.02}]}, "structure": {"origin_choice": 2, "cell": {"a": 11.519, "c": 13.543}, "sites": [["Sr", "16f", 0.2393, 0.0113, 0.3248], ["Mg", "16f", 0.0032, 0.3898, 0.8204], ["Mg", "16f", 0.0213, 0.4104, 0.5604], ["Mg", "16f", 0.0264, 0.4044, 0.0621], ["Si", "16f", 0.0358, 0.427, 0.3064], ["N", "16f", 0.0436, 0.096, 0.4171], ["N", "16f", 0.0531, 0.0767, 0.2001], ["N", "16f", 0.0804, 0.0749, 0.6856], ["N", "16f", 0.0934, 0.086, 0.9485]], "relaxed_in": "r²SCAN", "starting_structure": "a measured one from the Crystallography Open Database"}, "ground_state": {"method": "r²SCAN", "program": "our DFT code", "energy_above_hull_meV_per_atom": 0, "magnetic_order": "none"}, "notes_on_the_results": {"notes": ["Charges from +3 to −1 were calculated, in a supercell of 72 atoms whose images lie 10.6 Å apart. There, at one mean-value k-point, away from Γ, VASP relaxed 13 defect structures with PBEsol, and then, with r²SCAN, the best at each charge that the defect held. A relaxation stops, often at its first step in the second functional, once it is predicted to gain under 4 meV more in the first or 8 meV in the second, and that gain is counted. One that runs out of steps may have up to 50 meV left. The size correction (after Kumagai and Oba) uses a static permittivity of 16.7 to 17.1 by axis. Of three sites it is on the one that is lowest at a charge of +3, by 0.00 and 0.01 eV in PBEsol. Its other charges were started only there, and on another site its levels may differ. Of the four sites that N has, only three were calculated.", "VASP then ran DD-RSH-CAM on five of the defect's structures and on the perfect cell, with the atoms held. Those are the states that were stable in r²SCAN or might become so, and the hybrid hasn't tested any other charge. The valence-band top is the perfect cell's highest level, moved by r²SCAN's step from its k-point to the true top, and the gap of 4.4 eV is DD-RSH-CAM's by our DFT code. DD-RSH-CAM's share of exact exchange falls from 100% at short range to 22% at long range, which is the inverse of the crystal's electronic permittivity, and is half way between at 0.4 Å.", "As the Fermi level rises through the gap, the defect's charge seems to go from +3 to +2, then +1, then 0, then −1. (+3/+2) lies 0.96 eV above the valence-band top and 3.45 eV below the conduction-band bottom. (+2/+1) lies 1.51 eV above the valence-band top and 2.90 eV below the conduction-band bottom. (+1/0) lies 3.94 eV above the valence-band top and 0.47 eV below the conduction-band bottom. (0/−1) lies 4.39 eV above the valence-band top and 0.02 eV below the conduction-band bottom.", "Counting from the valence-band top, the study from r²SCAN's energies, in HSE06's gap of 3.8 eV, has (+3/+2) at 0.49 eV; (+2/+1) at 1.07 eV; (+1/0) at 3.41 eV. That puts (+3/+2) 3.27 eV, (+2/+1) 2.70 eV and (+1/0) 0.35 eV below HSE06's conduction-band bottom.", "At a charge of +3, its nearest Si (at first 1.77 Å away) moves about 0.4 Å outwards, and its 2 nearest Mg (at first 2.06 to 2.09 Å away) move about 0.25 Å outwards. At a charge of +2, with one unpaired electron and 40% of the atoms' spin on three N, its nearest Si (at first 1.77 Å away) moves about 0.25 Å outwards, and its 2 nearest Mg (at first 2.06 to 2.09 Å away) move about 0.15 Å outwards. At a charge of +1, its nearest Si (at first 1.77 Å away) moves about 0.05 Å outwards, and its 2 nearest Mg (at first 2.06 to 2.09 Å away) move by under 0.05 Å on average. At a charge of 0, with one unpaired electron and 51% of the atoms' spin on one Sr, one Si and one N, its nearest Si (at first 1.77 Å away) moves about 0.05 Å outwards, and its 2 nearest Mg (at first 2.06 to 2.09 Å away) move about 0.05 Å inwards. At a charge of −1, its nearest Si (at first 1.77 Å away) moves about 0.05 Å outwards, and its 2 nearest Mg (at first 2.06 to 2.09 Å away) move about 0.1 Å inwards.", "The study in r²SCAN has these doubts, which the hybrid hasn't tested. A separate search, for the crystal's doping limits, found this defect lower, with a formation energy at the valence-band top of 5.54 eV at a charge of −1 and 9.59 eV at −2, though perhaps on another site. So a stable charge or a level may be missing or wrong here.", "The level (0/−1) lies so near the conduction-band bottom that the charge −1 may not be stable."]}, "run_times": {"this_property": ["Our DFT code, r²SCAN DFPT permittivity and Born charges with their ground state (72 atoms, 16 k-points, further k-points of its own for the field's response): 1.7 min on 16 vCPUs (AMD EPYC).", "Our DFT code, RPA@r²SCAN dielectric matrix at one q-point with its ground state (72 atoms, 1 k-point, 3,748 empty bands, 100 eV screening cutoff): 5.4 min on 16 vCPUs (Intel Xeon).", "Our DFT code, DD-RSH-CAM single point (72 atoms, 2×2×2 k-mesh): 2.1 min on 32 vCPUs (AMD EPYC).", "Our DFT code, DD-RSH-CAM's screened stand-in single point with band energies (72 atoms, 2×2×2 k-mesh, bands at 2 k-points): 4.5 min on 32 vCPUs (AMD EPYC).", "Our DFT code, r²SCAN single point (72 atoms, 16 k-points): 28 s on 4 vCPUs (Intel Xeon 6975P-C).", "Our DFT code, HSE06 single point with band energies (72 atoms, 2×2×2 k-mesh, bands at 2 k-points): 3.5 min on 32 vCPUs (AMD EPYC).", "Our DFT code, r²SCAN single point with band energies (72 atoms, 3×3×3 k-mesh, bands at 4 k-points): 13 s on 16 vCPUs (AMD EPYC).", "Our DFT code, r²SCAN DFPT Γ-point phonons, permittivity and Born charges with their ground state (72 atoms, 16 k-points, further k-points of its own for the field's response): 5.7 min on 16 vCPUs (AMD EPYC).", "pydefect, finite-size charge corrections, 18 runs: 2 to 3 s each on 4 vCPUs (AMD EPYC), summing to 40 s.", "Its runs, timed or not, include those on the perfect crystal, and the semilocal search for the defect's structures."]}}